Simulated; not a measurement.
{"formula": "BaGeO3", "space_group": "C2/c", "property": "refractive index and optical absorption", "method": {"name": "r²SCAN by independent particles, moved to HSE06's gap, without excitons, local fields, phonons or spin–orbit coupling", "program": "dft", "known_error": "In our tests on 54 crystals with direct gaps over 1.2 eV, it missed the refractive index measured below the gap by 3% on average, while Abbe numbers were about a quarter too high, and absorption near the edge was often only half the measured."}, "notes": ["The remaining notes are on the crystal's structure and ground state.", "The gap in r²SCAN is typically 20 to 30% too narrow, by our tests."], "caution": "The crystal's structure or ground state is in some doubt; see the notes after the results.", "values": {"refractive_index_at_long_wavelengths": 1.76, "electronic_permittivity": 3.11, "refractive_index_at_589_nm": 1.79, "refractive_index_at_589_nm_by_polarisation": {"at 4° from c": 1.77, "along b": 1.8, "nearly perpendicular to the bc plane": 1.8}, "birefringence_at_long_wavelengths": 0.034, "birefringence_at_589_nm": 0.036, "abbe_number": 47, "onset_of_direct_absorption_at_1_per_μm_eV": 5.63, "onset_above_band_gap_eV": 0.48, "onset_of_direct_absorption_at_10_per_μm_eV": 6.4, "direct_absorption_at_589_nm_per_μm": 0, "efficiency_of_an_ideal_solar_cell_0.5_μm_thick_by_direct_absorption_percent": 0.0}, "measured": ["Measured on BaGeO3 (hexagonal): refractive index 1.678 (at 589 nm, least principal value).", "Measured on BaGeO3 (hexagonal): refractive index 1.726 (at 589 nm, greatest principal value)."], "structure": {"cell": {"a": 11.072, "b": 11.688, "c": 5.11, "beta": 90.92}, "sites": [["Ba", "4e", 0, 0.1099, 0.25], ["Ba", "4e", 0, 0.6773, 0.25], ["Ge", "8f", 0.225, 0.4117, 0.2769], ["O", "8f", 0.1202, 0.1026, 0.7391], ["O", "8f", 0.1303, 0.2986, 0.2168], ["O", "8f", 0.1791, 0.4629, 0.5938]], "relaxed_in": "r²SCAN", "starting_structure": "a guess, made by putting other elements into another crystal's structure, and relaxing or resizing it with learned potentials"}, "ground_state": {"method": "r²SCAN", "program": "dft", "energy_above_hull_meV_per_atom": 63, "magnetic_order": "none"}, "notes_on_the_results": {"notes": ["Every transition is moved up by 1.08 eV, which makes the least direct gap 5.28 eV, as in HSE06. The band gap in HSE06 is 5.15 eV, and without phonons nothing is absorbed between the two.", "The transition across r²SCAN's least direct gap, at Γ, is weak: its Kane energy 2|p|²/m is 0.72 eV, as a mean over polarisations. The first transition at that point whose mean Kane energy is 1 eV or more lies 0.59 eV higher.", "Direct absorption that is under 1 per μm, but can still matter in a thick piece, begins at the least direct gap of 5.28 eV.", "Some polarisation reaches 1 per μm at 5.31 eV, and at 5.86 eV all of them do, a spread of 0.55 eV. The first polarisation lies at 17° from a and the last along b, 90° apart.", "Up to 12 eV, the mean ε₂, smoothed by 0.1 eV, has peaks of 3.3 at 7.6 eV and 3.6 at 11.2 eV.", "The onsets share the error of HSE06's gap. In our tests on crystals other than halides to which it gave 4 to 6 eV, HSE06 missed 14 measured band gaps by 0.4 eV on average, nearly always too narrow, and 28 edges of absorption by as much, either way.", "The remaining notes are on the crystal's structure and ground state.", "The crystal lies 63 meV per atom above another structure of this formula, one from OQMD in space group C2/c too but with its atoms arranged differently.", "Another structure of this formula, one from the Materials Project in space group P2_12_12_1, lies 48 meV per atom below the crystal."]}, "run_times": {"this_property": ["HSE06 single point (20 atoms, 16 k-points): 9 s on 16 vCPUs (AMD EPYC).", "r²SCAN single point with independent-particle optics (20 atoms, 54 k-points, 172 bands, k·p interpolation between the k-points): 88 s on 4 vCPUs (AMD EPYC).", "r²SCAN single point with independent-particle optics (20 atoms, 54 k-points, 1 k-point for the optics, 58 empty bands): 28 s on 4 vCPUs (AMD EPYC).", "Together these used 10 vCPU-minutes."]}}